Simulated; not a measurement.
{"formula": "GdIr2", "space_group": "Fd-3m", "property": "relaxed structure and ground state", "method": {"name": "r²SCAN+rVV10", "program": "dft", "spin_orbit_shift_from": {"band gap": "r²SCAN+rVV10+SOC", "formation energy": "r²SCAN+rVV10+SOC"}, "in_general": "The crystal is relaxed with density functional theory in a plane-wave PAW code, using r²SCAN+rVV10, with spin. That is r²SCAN, a meta-GGA functional, with the nonlocal rVV10 term for dispersion forces. DFT starts from a learned potential's guess (PET-MAD or PET-OMat) where that lies near the starting structure, and from the starting structure too where the guess goes far. A few collinear magnetic orders are tried wherever a moment survives, and the relaxation keeps the starting symmetry unless such an order lowers it. All this is at 0 K, for perfectly ordered crystals, without zero-point energy, spin–orbit coupling or a Hubbard U."}, "structure": {"origin_choice": 2, "cell": {"a": 7.538}, "sites": [["Gd", "8a", 0.125, 0.125, 0.125], ["Ir", "16d", 0.5, 0.5, 0.5]], "relaxed_in": "r²SCAN+rVV10", "starting_structure": "a measured one from the Crystallography Open Database", "before_relaxation": {"space_group": "Fd-3m", "origin_choice": 2, "cell": {"a": 7.55}, "sites": [["Gd", "8a", 0.125, 0.125, 0.125], ["Ir", "16d", 0.5, 0.5, 0.5]]}}, "values": {"volume_Å3_per_atom": 17.84, "density_g_per_cm3": 16.8, "formation_energy_eV_per_atom": -0.819, "cohesive_energy_eV_per_atom": 7.31, "band_gap_eV": 0.0, "formation_energy_with_spin_orbit_eV_per_atom": -0.83, "band_gap_with_spin_orbit_eV": 0.0, "magnetic_order": "ferromagnetic", "net_spin_moment_μB_per_formula_unit": 7.05, "largest_atomic_spin_moment_μB": 7.11}, "measured": ["Measured at an unlisted temperature: a = 7.550 Å (Compton and Matthias, Acta Crystallographica 12, 651, 1959; COD 2310173). The relaxed volume is 0.5% smaller."], "notes_on_the_results": {"notes": ["Relaxed GdIr₂: space group Fd-3m, 6 atoms in the primitive cell, 17.84 Å³ per atom, 16.80 g/cm³", "Neighbours: Gd has 12 Ir at 3.12 Å and 4 Gd at 3.26 Å. Ir has 6 Ir at 2.66 Å and 6 Gd at 3.12 Å [icosahedron].", "Formation energy: −0.819 eV per atom, from ferromagnetic hcp Gd (space group P6_3/mmc) and fcc Ir (space group Fm-3m).", "Cohesive energy: 7.31 eV per atom, from free atoms. The elements' own are Gd 4.29, Ir 7.60. The calculated values leave out spin–orbit coupling, which lowers the cohesive energy of this crystal by 0.48 eV per atom, to 6.83. That estimate combines the change in its formation energy with those in the elements' own cohesive energies.", "Magnetism: ferromagnetic, with a net moment of 7.05 μB per formula unit (μ₀M = 1.535 T). The moments within atomic spheres, whose radii are about 0.4 of each atom's shortest bond and so grow with it, are Gd 7.11, Ir −0.11 μB.", "This is the lowest state found from six collinear starts. On the structure relaxed from parallel spins, rougher runs with fewer k-points give the states these energies in meV per Gd, by the share of Gd–Gd pairs that are opposed: parallel, 0; 3/4 at 3.26 Å and 1/4 at 6.25 Å, +18.1; 1/4 at 3.26 Å and 3/4 at 6.25 Å, +21; 1/4 at 3.26 Å and 7/12 at 6.25 Å, +22; all at 3.26 Å and all at 6.25 Å, +25. With the full k-points, and relaxed only where that promised a gain, the best other state lies 18.6 meV per Gd higher. The list leaves out further states, from +24 up.", "Band gap (r²SCAN+rVV10): none, so it is a metal. The density of states at the Fermi level, averaged over about 0.1 eV, is 0.44 per eV per atom. Its spin polarisation is 15%, in favour of the majority spin.", "In r²SCAN+rVV10 it is a metal with spin–orbit coupling and without it. The coupling raises the density of states at the Fermi level by 0.22 per eV per atom, to 0.66.", "Spin moments in μB with the coupling (and without it, on the same k-mesh), started from the ground state's own along c: Gd 7.07 (7.11), net 6.97 (7.00) per formula unit. Orbital moments aren't counted.", "In r²SCAN+rVV10 the coupling lowers the formation energy by 0.011 eV per atom, to −0.830."]}, "run_times": {"this_calculation": ["r²SCAN+rVV10 single point, 6 runs (6 atoms, spin-polarised): from 8 s (5×5×5 k-mesh) to 17 s (1,024 k-points) on 4 vCPUs (AMD EPYC), summing to 67 s.", "r²SCAN+rVV10 single point, 5 runs (spin-polarised): from 8 s (12 atoms, 256 k-points, light settings) to 32 s (24 atoms, 108 k-points, light settings) on 16 vCPUs, summing to 82 s.", "r²SCAN+rVV10 relaxation (6 atoms, 7×7×7 k-mesh, spin-polarised, 5 steps): 17 s on 4 vCPUs (AMD EPYC).", "r²SCAN+rVV10 single point with band energies (6 atoms, 1,024 k-points, bands at 83 k-points, spin-polarised): 10 s on 16 vCPUs (AMD EPYC).", "r²SCAN+rVV10 single point with density of states (6 atoms, 6×6×6 k-mesh, 12×12×12 k-mesh for the density of states, spin-polarised): 14 s on 4 vCPUs (AMD EPYC).", "r²SCAN+rVV10+SOC single point with density of states (6 atoms, 6×6×6 k-mesh, 12×12×12 k-mesh for the density of states): 64 s on 16 vCPUs (Intel Xeon).", "Together these used 48 vCPU-minutes."]}}